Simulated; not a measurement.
{"formula": "Ca3SiO", "space_group": "Pnma", "property": "core-level shift in X-ray photoemission", "of": {"line": "Ca 2p", "reference": "calcium, in space group 225"}, "method": {"name": "r²SCAN without spin–orbit coupling, with a core electron taken out of one atom in a supercell of 40 atoms, and the valence electrons relaxed (ΔSCF). Our own script subtracts the reference crystal's result", "program": "VASP 6.6.1, with our DFT code and pydefect 0.10.1 for a charged supercell's images", "known_error": "In our tests on 16 lines of oxides with a gap, 11 shifts were 0.4 to 1.5 eV above the measured ones, by 1.1 on average, and the others, which were Ti's and those of the narrow-gap Bi₂O₂Se, were up to 0.8 below them."}, "notes": ["The hole leaves the supercell charged. The screening part includes a correction of +0.16 eV for its periodic images, with the electrons' permittivity of 13.8 that our DFT code gives in r²SCAN.", "Counted from the valence band's top, as the known error's measurements of such crystals are too, a shift tells as much of that top as of the atom's charge. Counted from the Fermi level, as most spectra are, the line would lie higher by up to that top's real distance from the conduction band. The top is r²SCAN's, whose error differs between kinds of state, so a small shift between two crystals with unlike tops may be the functional's.", "The sites of Ca are numbered as the structure lists them, and a value without a site is the mean over its atoms.", "A positive shift is a higher binding energy than the reference's. The initial-state part is from the level's depth in the ground state, and the screening part is positive where the hole is screened less well than in the reference. Satellites, vibrations and surfaces are left out.", "The level's depth is from the crystal's own cell, and the screening part from two runs of the supercell with the same settings, with the hole and without. There the hole's atom is a species of its own, and the others may have softer PAW files.", "The reference was calculated at its measured structure."], "caution": "The crystal's structure or ground state is in some doubt; see the notes after the results.", "values": {"binding_energy_from_the_valence_band_top_eV": 345.85, "binding_energy_shift_eV": -0.35, "initial_state_part_eV": -1.2, "screening_part_eV": 0.85, "binding_energy_from_the_valence_band_top_by_site_eV": {"Ca1": 345.86, "Ca2": 345.84}, "binding_energy_shift_by_site_eV": {"Ca1": -0.34, "Ca2": -0.36}, "initial_state_part_by_site_eV": {"Ca1": -1.2, "Ca2": -1.2}, "screening_part_by_site_eV": {"Ca1": 0.86, "Ca2": 0.84}, "counted_from": "the valence band's top", "reference_counted_from": "the Fermi level"}, "structure": {"cell": {"a": 6.638, "b": 9.396, "c": 6.656}, "sites": [["Ca", "4c", -0.0016, 0.25, 0.035], ["Ca", "8d", 0.2366, 0.5177, 0.2634], ["Si", "4c", 0.0055, 0.25, 0.5009], ["O", "4a", 0, 0, 0]], "relaxed_in": "r²SCAN", "starting_structure": "a measured one from the Crystallography Open Database"}, "ground_state": {"method": "r²SCAN", "program": "our DFT code", "energy_above_hull_meV_per_atom": 0, "magnetic_order": "none"}, "notes_on_the_results": {"notes": ["The remaining notes are on the crystal's structure and ground state.", "In r²SCAN, a gap as narrow as this crystal's is often half the real one, or less."]}, "run_times": {"this_property": ["Our DFT code, r²SCAN DFPT permittivity and Born charges with their ground state (20 atoms, 90 k-points, 1,056-point k-mesh for the density and further k-points of its own for the field's response): 7.4 min on 16 vCPUs (AMD EPYC).", "pydefect, image-charge correction: 1 s on 4 vCPUs (Intel Xeon).", "Its runs, timed or not, include those on its reference."]}}